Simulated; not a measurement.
{"material": "amorphous La₀.₇Zr₀.₃O₁.₆₅ on 4H-SiC", "family": "amorphous insulators on GaN and silicon carbide", "design": {"channel": "4H-SiC", "host": "La", "guest": "Zr", "share": 0.3, "nitrogen": 0}, "what": "one periodic stack of amorphous La₀.₇Zr₀.₃O₁.₆₅ and 4H-SiC(0001), with two interfaces", "formula": "La24Zr10C120H24O68Si120", "method": "Quenched from the melt with the learned potential PET-MAD, and partly relaxed in r²SCAN with the channel's inner planes held. The barriers use this stack's line-up, HSE06 edges for the channel, and dielectric-dependent PBE0 edges for the vibrating glass. The channel is two mirrored halves, whose backs are capped with hydrogen and face each other across a gap.", "check_against_measurements": {"summary": "Barriers for holes were compared with 18 photoemission values from three groups, mostly of simple oxides on GaN. A change of insulator within one group's values was 0.63 eV off, against 1.03 eV for predicting no change, but among the metal oxides alone it was hardly better than predicting no change. Barriers for electrons failed the same check (1.6 eV off, no better than no change), and oxynitrides, the interface's own dipole and the other properties are unchecked.", "properties": {"barrier for holes": {"bar": "missed, with an error in a change of 0.63 eV, where 0.5 was allowed and predicting no change gives 1.03", "least_change_taken_as_resolved": "0.65 eV"}}, "failed": {"barrier for electrons": "an error in a change of 1.63 eV, against a bar of 0.50 and 1.60 for predicting no change"}}, "known_limit": "Against 12 measured cases on GaN and SiC, ten of this method's conduction edges were within about 0.8 eV, as often high as low. MgO's was about 3 eV too low, and that of an oxide of Al and Ti 1.5 eV too high. So a change in the barrier for electrons between insulators was no better than predicting none.", "caveats": ["By our own rule, a cell is partly crystallised if its cations' strongest Bragg peak is over half a perfect crystal's. Glassy ones have 0.15 to 0.4 of it, and some lie between.", "The hybrid's gaps of these glasses can miss those of real films by about 2 eV either way. Silica's is 9.9 eV against a measured 8.9 (Afanas'ev and Stesmans, 2000), and MgO's barriers on GaN are 2.3 eV for holes and 0.1 for electrons, against a measured 1.2 and 2.8 (Supardan and colleagues, 2019)."], "caution": "Some of these results are doubtful; see the notes after them.", "quench_ps": 13.8, "partly_crystallised": false, "strongest_bragg_peak_of_the_cations": 0.388, "barriers_ev": {"electrons": 0.533, "holes": 1.794}, "r2scan_gap_at_one_k_point_ev": 1.888, "largest_force_left_ev_angstrom": 0.058, "structure_from_learned_potential": {"lattice_angstrom": [[9.228, 5.328, 0.0], [-9.228, 5.328, 0.0], [0.0, 0.0, 45.773]], "sites_fractional": [["Si", 0.9908, 0.4922, 0.5986], ["Si", 0.1677, 0.8284, 0.5988], ["Si", 0.0021, 0.0033, 0.5977], ["Si", 0.1679, 0.3414, 0.5976], ["Si", 0.3411, 0.6723, 0.5985], ["Si", 0.3313, 0.1704, 0.5998], ["Si", 0.5003, 0.502, 0.5988], ["Si", 0.6717, 0.8375, 0.5992], ["Si", 0.5024, 0.0044, 0.599], ["Si", 0.6672, 0.3351, 0.5996], ["Si", 0.8372, 0.6686, 0.5993], ["Si", 0.8374, 0.1667, 0.5979], ["C", 0.1659, 0.6609, 0.5859], ["C", 0.3331, 0.0019, 0.5863], ["C", 0.1679, 0.1718, 0.5849], ["C", 0.3372, 0.505, 0.5844], ["C", 0.5047, 0.8384, 0.585], ["C", 0.5001, 0.3341, 0.586], ["C", 0.6686, 0.6688, 0.5859], ["C", 0.8351, 0.0007, 0.5844], ["C", 0.6697, 0.1696, 0.5856], ["C", 0.8312, 0.5002, 0.5847], ["C", 0.0037, 0.8354, 0.5852], ["C", 0.9991, 0.3331, 0.584], ["Si", 0.1662, 0.6652, 0.544], ["Si", 0.3331, 0.0005, 0.5442], ["Si", 0.1671, 0.1675, 0.5437], ["Si", 0.3342, 0.5011, 0.5434], ["Si", 0.5009, 0.8342, 0.5438], ["Si", 0.5, 0.3333, 0.5441], ["Si", 0.6668, 0.667, 0.5441], ["Si", 0.8332, 0.9999, 0.5434], ["Si", 0.6672, 0.1673, 0.5439], ["Si", 0.8327, 0.4999, 0.5437], ["Si", 0.0007, 0.8335, 0.5439], ["Si", 0.9997, 0.3333, 0.5432], ["C", 0.1667, 0.5, 0.5301], ["C", 0.3333, 0.8333, 0.5301], ["C", 0.1667, 1.0, 0.5301], ["C", 0.3333, 0.3333, 0.5301], ["C", 0.5, 0.6667, 0.5301], ["C", 0.5, 0.1667, 0.5301], ["C", 0.6667, 0.5, 0.5301], ["C", 0.8333, 0.8333, 0.5301], ["C", 0.6667, 1.0, 0.5301], ["C", 0.8333, 0.3333, 0.5301], ["C", 0.0, 0.6667, 0.5301], ["C", 0.0, 0.1667, 0.5301], ["Si", 0.1667, 0.5, 0.4887], ["Si", 0.3333, 0.8333, 0.4887], ["Si", 0.1667, 1.0, 0.4887], ["Si", 0.3333, 0.3333, 0.4887], ["Si", 0.5, 0.6667, 0.4887], ["Si", 0.5, 0.1667, 0.4887], ["Si", 0.6667, 0.5, 0.4887], ["Si", 0.8333, 0.8333, 0.4887], ["Si", 0.6667, 1.0, 0.4887], ["Si", 0.8333, 0.3333, 0.4887], ["Si", 0.0, 0.6667, 0.4887], ["Si", 0.0, 0.1667, 0.4887], ["C", 0.1667, 0.6667, 0.4749], ["C", 0.3333, 0.0, 0.4749], ["C", 0.1667, 0.1667, 0.4749], ["C", 0.3333, 0.5, 0.4749], ["C", 0.5, 0.8333, 0.4749], ["C", 0.5, 0.3333, 0.4749], ["C", 0.6667, 0.6667, 0.4749], ["C", 0.8333, 0.0, 0.4749], ["C", 0.6667, 0.1667, 0.4749], ["C", 0.8333, 0.5, 0.4749], ["C", 0.0, 0.8333, 0.4749], ["C", 0.0, 0.3333, 0.4749], ["Si", 0.1667, 0.6667, 0.4337], ["Si", 0.3333, 0.0, 0.4337], ["Si", 0.1667, 0.1667, 0.4337], ["Si", 0.3333, 0.5, 0.4337], ["Si", 0.5, 0.8333, 0.4337], ["Si", 0.5, 0.3333, 0.4337], ["Si", 0.6667, 0.6667, 0.4337], ["Si", 0.8333, 0.0, 0.4337], ["Si", 0.6667, 0.1667, 0.4337], ["Si", 0.8333, 0.5, 0.4337], ["Si", 0.0, 0.8333, 0.4337], ["Si", 0.0, 0.3333, 0.4337], ["C", 1.0, 0.5, 0.42], ["C", 0.1667, 0.8333, 0.42], ["C", 0.0, 0.0, 0.42], ["C", 0.1667, 0.3333, 0.42], ["C", 0.3333, 0.6667, 0.42], ["C", 0.3333, 0.1667, 0.42], ["C", 0.5, 0.5, 0.42], ["C", 0.6667, 0.8333, 0.42], ["C", 0.5, 1.0, 0.42], ["C", 0.6667, 0.3333, 0.42], ["C", 0.8333, 0.6667, 0.42], ["C", 0.8333, 0.1667, 0.42], ["Si", 1.0, 0.5, 0.3787], ["Si", 0.1667, 0.8333, 0.3787], ["Si", 0.0, 0.0, 0.3787], ["Si", 0.1667, 0.3333, 0.3787], ["Si", 0.3333, 0.6667, 0.3787], ["Si", 0.3333, 0.1667, 0.3787], ["Si", 0.5, 0.5, 0.3787], ["Si", 0.6667, 0.8333, 0.3787], ["Si", 0.5, 1.0, 0.3787], ["Si", 0.6667, 0.3333, 0.3787], ["Si", 0.8333, 0.6667, 0.3787], ["Si", 0.8333, 0.1667, 0.3787], ["C", 0.1667, 0.6667, 0.3649], ["C", 0.3333, 0.0, 0.3649], ["C", 0.1667, 0.1667, 0.3649], ["C", 0.3333, 0.5, 0.3649], ["C", 0.5, 0.8333, 0.3649], ["C", 0.5, 0.3333, 0.3649], ["C", 0.6667, 0.6667, 0.3649], ["C", 0.8333, 0.0, 0.3649], ["C", 0.6667, 0.1667, 0.3649], ["C", 0.8333, 0.5, 0.3649], ["C", 0.0, 0.8333, 0.3649], ["C", 0.0, 0.3333, 0.3649], ["H", 0.1667, 0.6667, 0.3415], ["H", 0.3333, 0.0, 0.3415], ["H", 0.1667, 0.1667, 0.3415], ["H", 0.3333, 0.5, 0.3415], ["H", 0.5, 0.8333, 0.3415], ["H", 0.5, 0.3333, 0.3415], ["H", 0.6667, 0.6667, 0.3415], ["H", 0.8333, 0.0, 0.3415], ["H", 0.6667, 0.1667, 0.3415], ["H", 0.8333, 0.5, 0.3415], ["H", 0.0, 0.8333, 0.3415], ["H", 0.0, 0.3333, 0.3415], ["Si", 0.9984, 0.4986, 0.9989], ["Si", 0.1708, 0.8342, 0.999], ["Si", 0.002, 0.9991, 0.9984], ["Si", 0.1658, 0.3301, 0.0003], ["Si", 0.3317, 0.6621, 0.9989], ["Si", 0.3333, 0.1646, 0.0027], ["Si", 0.4957, 0.493, 0.9989], ["Si", 0.6654, 0.8325, 0.9977], ["Si", 0.5012, 0.0029, 0.0008], ["Si", 0.6656, 0.3312, 0.9998], ["Si", 0.829, 0.6644, 0.9992], ["Si", 0.8308, 0.1655, 0.9995], ["C", 0.1661, 0.6648, 0.013], ["C", 0.3329, 0.9983, 0.0147], ["C", 0.1651, 0.1647, 0.0142], ["C", 0.3321, 0.497, 0.0136], ["C", 0.4987, 0.8315, 0.0128], ["C", 0.5008, 0.3322, 0.0143], ["C", 0.6623, 0.6642, 0.0127], ["C", 0.8333, 0.9984, 0.0125], ["C", 0.6676, 0.1672, 0.0145], ["C", 0.8328, 0.4993, 0.0132], ["C", 0.0003, 0.8316, 0.0126], ["C", 0.9992, 0.3324, 0.0132], ["Si", 0.1665, 0.6663, 0.0545], ["Si", 0.333, 0.9997, 0.0555], ["Si", 0.1664, 0.1662, 0.0552], ["Si", 0.3334, 0.4998, 0.0548], ["Si", 0.4999, 0.8327, 0.0544], ["Si", 0.5001, 0.3331, 0.0553], ["Si", 0.6657, 0.6664, 0.0543], ["Si", 0.8332, 0.9994, 0.0542], ["Si", 0.6671, 0.167, 0.0552], ["Si", 0.8335, 0.5, 0.0546], ["Si", 1.0, 0.833, 0.0543], ["Si", 0.9998, 0.3333, 0.0547], ["C", 0.1667, 0.5, 0.0686], ["C", 0.3333, 0.8333, 0.0686], ["C", 0.1667, 1.0, 0.0686], ["C", 0.3333, 0.3333, 0.0686], ["C", 0.5, 0.6667, 0.0686], ["C", 0.5, 0.1667, 0.0686], ["C", 0.6667, 0.5, 0.0686], ["C", 0.8333, 0.8333, 0.0686], ["C", 0.6667, 1.0, 0.0686], ["C", 0.8333, 0.3333, 0.0686], ["C", 0.0, 0.6667, 0.0686], ["C", 0.0, 0.1667, 0.0686], ["Si", 0.1667, 0.5, 0.11], ["Si", 0.3333, 0.8333, 0.11], ["Si", 0.1667, 1.0, 0.11], ["Si", 0.3333, 0.3333, 0.11], ["Si", 0.5, 0.6667, 0.11], ["Si", 0.5, 0.1667, 0.11], ["Si", 0.6667, 0.5, 0.11], ["Si", 0.8333, 0.8333, 0.11], ["Si", 0.6667, 1.0, 0.11], ["Si", 0.8333, 0.3333, 0.11], ["Si", 0.0, 0.6667, 0.11], ["Si", 0.0, 0.1667, 0.11], ["C", 0.1667, 0.6667, 0.1238], ["C", 0.3333, 0.0, 0.1238], ["C", 0.1667, 0.1667, 0.1238], ["C", 0.3333, 0.5, 0.1238], ["C", 0.5, 0.8333, 0.1238], ["C", 0.5, 0.3333, 0.1238], ["C", 0.6667, 0.6667, 0.1238], ["C", 0.8333, 0.0, 0.1238], ["C", 0.6667, 0.1667, 0.1238], ["C", 0.8333, 0.5, 0.1238], ["C", 0.0, 0.8333, 0.1238], ["C", 0.0, 0.3333, 0.1238], ["Si", 0.1667, 0.6667, 0.165], ["Si", 0.3333, 0.0, 0.165], ["Si", 0.1667, 0.1667, 0.165], ["Si", 0.3333, 0.5, 0.165], ["Si", 0.5, 0.8333, 0.165], ["Si", 0.5, 0.3333, 0.165], ["Si", 0.6667, 0.6667, 0.165], ["Si", 0.8333, 0.0, 0.165], ["Si", 0.6667, 0.1667, 0.165], ["Si", 0.8333, 0.5, 0.165], ["Si", 0.0, 0.8333, 0.165], ["Si", 0.0, 0.3333, 0.165], ["C", 1.0, 0.5, 0.1787], ["C", 0.1667, 0.8333, 0.1787], ["C", 0.0, 0.0, 0.1787], ["C", 0.1667, 0.3333, 0.1787], ["C", 0.3333, 0.6667, 0.1787], ["C", 0.3333, 0.1667, 0.1787], ["C", 0.5, 0.5, 0.1787], ["C", 0.6667, 0.8333, 0.1787], ["C", 0.5, 1.0, 0.1787], ["C", 0.6667, 0.3333, 0.1787], ["C", 0.8333, 0.6667, 0.1787], ["C", 0.8333, 0.1667, 0.1787], ["Si", 1.0, 0.5, 0.22], ["Si", 0.1667, 0.8333, 0.22], ["Si", 0.0, 0.0, 0.22], ["Si", 0.1667, 0.3333, 0.22], ["Si", 0.3333, 0.6667, 0.22], ["Si", 0.3333, 0.1667, 0.22], ["Si", 0.5, 0.5, 0.22], ["Si", 0.6667, 0.8333, 0.22], ["Si", 0.5, 1.0, 0.22], ["Si", 0.6667, 0.3333, 0.22], ["Si", 0.8333, 0.6667, 0.22], ["Si", 0.8333, 0.1667, 0.22], ["C", 0.1667, 0.6667, 0.2338], ["C", 0.3333, 0.0, 0.2338], ["C", 0.1667, 0.1667, 0.2338], ["C", 0.3333, 0.5, 0.2338], ["C", 0.5, 0.8333, 0.2338], ["C", 0.5, 0.3333, 0.2338], ["C", 0.6667, 0.6667, 0.2338], ["C", 0.8333, 0.0, 0.2338], ["C", 0.6667, 0.1667, 0.2338], ["C", 0.8333, 0.5, 0.2338], ["C", 0.0, 0.8333, 0.2338], ["C", 0.0, 0.3333, 0.2338], ["H", 0.1667, 0.6667, 0.2572], ["H", 0.3333, 0.0, 0.2572], ["H", 0.1667, 0.1667, 0.2572], ["H", 0.3333, 0.5, 0.2572], ["H", 0.5, 0.8333, 0.2572], ["H", 0.5, 0.3333, 0.2572], ["H", 0.6667, 0.6667, 0.2572], ["H", 0.8333, 0.0, 0.2572], ["H", 0.6667, 0.1667, 0.2572], ["H", 0.8333, 0.5, 0.2572], ["H", 0.0, 0.8333, 0.2572], ["H", 0.0, 0.3333, 0.2572], ["O", 0.9089, 0.0727, 0.7176], ["La", 0.6614, 0.2742, 0.7949], ["La", 0.4877, 0.0969, 0.8678], ["O", 0.3079, 0.4452, 0.9115], ["O", 0.285, 0.0598, 0.7099], ["O", 0.6813, 0.8489, 0.6356], ["La", 0.9186, 0.8572, 0.7356], ["O", 0.8349, 0.7621, 0.7788], ["O", 0.3662, 0.3967, 0.8106], ["Zr", 0.7773, 0.298, 0.9324], ["O", 0.5358, 0.7252, 0.8151], ["O", 0.1698, 0.8093, 0.6343], ["O", 0.6708, 0.3302, 0.6359], ["O", 0.9422, 0.463, 0.7723], ["La", 0.2604, 0.1658, 0.7929], ["O", 0.5064, 0.318, 0.7593], ["O", 0.4338, 0.0927, 0.8138], ["Zr", 0.2629, 0.8725, 0.732], ["Zr", 0.6102, 0.7935, 0.8592], ["O", 0.5911, 0.8006, 0.7491], ["La", 0.1527, 0.9614, 0.666], ["O", 0.6342, 0.1291, 0.9094], ["La", 0.1962, 0.6855, 0.8622], ["O", 0.5867, 0.8146, 0.9031], ["O", 0.7652, 0.6147, 0.7209], ["O", 0.968, 0.3099, 0.9156], ["O", 0.7316, 0.2638, 0.8427], ["O", 0.1206, 0.1815, 0.6798], ["La", 0.4537, 0.8787, 0.7986], ["Zr", 0.8959, 0.0409, 0.6694], ["O", 0.4577, 0.3644, 0.6925], ["O", 0.8104, 0.4792, 0.9101], ["O", 0.8436, 0.6676, 0.6343], ["O", 0.8725, 0.8134, 0.9075], ["O", 0.3699, 0.8122, 0.6944], ["O", 0.1878, 0.841, 0.9636], ["O", 0.8126, 0.9604, 0.8543], ["O", 0.3246, 0.6486, 0.9631], ["O", 0.4878, 0.4946, 0.6349], ["O", 0.2458, 0.9126, 0.8845], ["La", 0.9763, 0.6782, 0.7996], ["La", 0.308, 0.238, 0.934], ["O", 0.1171, 0.1323, 0.9019], ["La", 0.0414, 0.9389, 0.8694], ["O", 0.3523, 0.4942, 0.7489], ["La", 0.423, 0.8594, 0.9309], ["La", 0.153, 0.6, 0.6653], ["O", 0.8989, 0.8674, 0.6825], ["O", 0.5738, 0.7418, 0.6898], ["O", 0.6818, 0.284, 0.7035], ["Zr", 0.4192, 0.6666, 0.7231], ["O", 0.0943, 0.2416, 0.7735], ["La", 0.1182, 0.3008, 0.724], ["La", 0.6945, 0.0404, 0.7371], ["O", 0.5007, 0.015, 0.966], ["La", 0.8809, 0.0381, 0.9274], ["O", 0.706, 0.0558, 0.6802], ["La", 0.6271, 0.6425, 0.928], ["La", 0.0022, 0.7088, 0.9311], ["O", 0.5078, 0.0063, 0.6347], ["La", 0.5857, 0.5844, 0.7831], ["Zr", 0.785, 0.2766, 0.6628], ["La", 0.9072, 0.1766, 0.8289], ["O", 0.3639, 0.6936, 0.6347], ["O", 0.0003, 0.0102, 0.6333], ["O", 0.4457, 0.2797, 0.8862], ["O", 0.0826, 0.7365, 0.7058], ["O", 0.1282, 0.1298, 0.8347], ["O", 0.4584, 0.8621, 0.8526], ["O", 0.0171, 0.0115, 0.963], ["La", 0.2989, 0.3582, 0.8627], ["O", 0.9625, 0.4634, 0.6342], ["O", 0.9767, 0.6868, 0.8515], ["Zr", 0.1541, 0.465, 0.9339], ["O", 0.2791, 0.4943, 0.6904], ["O", 0.4835, 0.4708, 0.9635], ["O", 0.9608, 0.38, 0.691], ["O", 0.7259, 0.0922, 0.788], ["O", 0.3174, 0.18, 0.6359], ["Zr", 0.4846, 0.2326, 0.7204], ["O", 0.6627, 0.3279, 0.9644], ["O", 0.183, 0.6432, 0.9122], ["O", 0.8244, 0.1697, 0.9639], ["O", 0.8494, 0.167, 0.6343], ["O", 0.5874, 0.5979, 0.8691], ["O", 0.1374, 0.8898, 0.7626], ["O", 0.2141, 0.7061, 0.8109], ["O", 0.176, 0.369, 0.6327], ["O", 0.1182, 0.4135, 0.8396], ["La", 0.689, 0.6214, 0.6713], ["O", 0.8193, 0.6616, 0.9638], ["Zr", 0.5245, 0.864, 0.6618], ["Zr", 0.3129, 0.3512, 0.6614], ["La", 0.2049, 0.4894, 0.792], ["O", 0.9969, 0.4948, 0.9627], ["O", 0.7245, 0.5049, 0.8112], ["O", 0.6652, 0.8347, 0.9618], ["La", 0.7336, 0.4877, 0.8635], ["La", 0.8918, 0.5033, 0.7263], ["O", 0.2945, 0.7176, 0.7512], ["O", 0.4744, 0.0411, 0.7441], ["O", 0.168, 0.3248, 0.9644]]}, "structure_after_r2scan": {"lattice_angstrom": [[9.228, 5.328, 0.0], [-9.228, 5.328, 0.0], [0.0, 0.0, 45.773]], "sites_fractional": [["Si", 0.9905, 0.4919, 0.5985], ["Si", 0.1679, 0.8282, 0.5988], ["Si", 0.0017, 0.0029, 0.5977], ["Si", 0.1681, 0.3411, 0.5977], ["Si", 0.3411, 0.6716, 0.5983], ["Si", 0.331, 0.1694, 0.5998], ["Si", 0.5007, 0.5015, 0.599], ["Si", 0.6719, 0.8369, 0.599], ["Si", 0.5022, 0.004, 0.5989], ["Si", 0.667, 0.3346, 0.5996], ["Si", 0.8366, 0.6682, 0.5997], ["Si", 0.8377, 0.1668, 0.5977], ["C", 0.1658, 0.6607, 0.5859], ["C", 0.3331, 0.0015, 0.5862], ["C", 0.1676, 0.1713, 0.585], ["C", 0.3375, 0.5043, 0.5844], ["C", 0.5047, 0.8382, 0.5849], ["C", 0.5, 0.3335, 0.5861], ["C", 0.6684, 0.6682, 0.586], ["C", 0.835, 0.0006, 0.5844], ["C", 0.6698, 0.1693, 0.5855], ["C", 0.8311, 0.5004, 0.5848], ["C", 0.0033, 0.8349, 0.5854], ["C", 0.9996, 0.3331, 0.584], ["Si", 0.1661, 0.6648, 0.544], ["Si", 0.3331, 0.0005, 0.5443], ["Si", 0.167, 0.1675, 0.5438], ["Si", 0.3343, 0.501, 0.5435], ["Si", 0.5011, 0.8341, 0.5437], ["Si", 0.5, 0.3332, 0.5442], ["Si", 0.6668, 0.6668, 0.5442], ["Si", 0.8333, 0.9999, 0.5434], ["Si", 0.6673, 0.1672, 0.544], ["Si", 0.8326, 0.4999, 0.5438], ["Si", 0.0006, 0.8334, 0.544], ["Si", 0.9998, 0.3332, 0.5433], ["C", 0.1667, 0.5, 0.5301], ["C", 0.3333, 0.8333, 0.5301], ["C", 0.1667, 1.0, 0.5301], ["C", 0.3333, 0.3333, 0.5301], ["C", 0.5, 0.6667, 0.5301], ["C", 0.5, 0.1667, 0.5301], ["C", 0.6667, 0.5, 0.5301], ["C", 0.8333, 0.8333, 0.5301], ["C", 0.6667, 1.0, 0.5301], ["C", 0.8333, 0.3333, 0.5301], ["C", 0.0, 0.6667, 0.5301], ["C", 0.0, 0.1667, 0.5301], ["Si", 0.1667, 0.5, 0.4887], ["Si", 0.3333, 0.8333, 0.4887], ["Si", 0.1667, 1.0, 0.4887], ["Si", 0.3333, 0.3333, 0.4887], ["Si", 0.5, 0.6667, 0.4887], ["Si", 0.5, 0.1667, 0.4887], ["Si", 0.6667, 0.5, 0.4887], ["Si", 0.8333, 0.8333, 0.4887], ["Si", 0.6667, 1.0, 0.4887], ["Si", 0.8333, 0.3333, 0.4887], ["Si", 0.0, 0.6667, 0.4887], ["Si", 0.0, 0.1667, 0.4887], ["C", 0.1667, 0.6667, 0.4749], ["C", 0.3333, 0.0, 0.4749], ["C", 0.1667, 0.1667, 0.4749], ["C", 0.3333, 0.5, 0.4749], ["C", 0.5, 0.8333, 0.4749], ["C", 0.5, 0.3333, 0.4749], ["C", 0.6667, 0.6667, 0.4749], ["C", 0.8333, 0.0, 0.4749], ["C", 0.6667, 0.1667, 0.4749], ["C", 0.8333, 0.5, 0.4749], ["C", 0.0, 0.8333, 0.4749], ["C", 0.0, 0.3333, 0.4749], ["Si", 0.1667, 0.6667, 0.4337], ["Si", 0.3333, 0.0, 0.4337], ["Si", 0.1667, 0.1667, 0.4337], ["Si", 0.3333, 0.5, 0.4337], ["Si", 0.5, 0.8333, 0.4337], ["Si", 0.5, 0.3333, 0.4337], ["Si", 0.6667, 0.6667, 0.4337], ["Si", 0.8333, 0.0, 0.4337], ["Si", 0.6667, 0.1667, 0.4337], ["Si", 0.8333, 0.5, 0.4337], ["Si", 0.0, 0.8333, 0.4337], ["Si", 0.0, 0.3333, 0.4337], ["C", 1.0, 0.5, 0.42], ["C", 0.1667, 0.8333, 0.42], ["C", 0.0, 0.0, 0.42], ["C", 0.1667, 0.3333, 0.42], ["C", 0.3333, 0.6667, 0.42], ["C", 0.3333, 0.1667, 0.42], ["C", 0.5, 0.5, 0.42], ["C", 0.6667, 0.8333, 0.42], ["C", 0.5, 1.0, 0.42], ["C", 0.6667, 0.3333, 0.42], ["C", 0.8333, 0.6667, 0.42], ["C", 0.8333, 0.1667, 0.42], ["Si", 1.0, 0.5, 0.3787], ["Si", 0.1667, 0.8333, 0.3787], ["Si", 0.0, 0.0, 0.3787], ["Si", 0.1667, 0.3333, 0.3787], ["Si", 0.3333, 0.6667, 0.3787], ["Si", 0.3333, 0.1667, 0.3787], ["Si", 0.5, 0.5, 0.3787], ["Si", 0.6667, 0.8333, 0.3787], ["Si", 0.5, 1.0, 0.3787], ["Si", 0.6667, 0.3333, 0.3787], ["Si", 0.8333, 0.6667, 0.3787], ["Si", 0.8333, 0.1667, 0.3787], ["C", 0.1667, 0.6667, 0.3649], ["C", 0.3333, 0.0, 0.3649], ["C", 0.1667, 0.1667, 0.3649], ["C", 0.3333, 0.5, 0.3649], ["C", 0.5, 0.8333, 0.3649], ["C", 0.5, 0.3333, 0.3649], ["C", 0.6667, 0.6667, 0.3649], ["C", 0.8333, 0.0, 0.3649], ["C", 0.6667, 0.1667, 0.3649], ["C", 0.8333, 0.5, 0.3649], ["C", 0.0, 0.8333, 0.3649], ["C", 0.0, 0.3333, 0.3649], ["H", 0.1667, 0.6667, 0.3415], ["H", 0.3333, 0.0, 0.3415], ["H", 0.1667, 0.1667, 0.3415], ["H", 0.3333, 0.5, 0.3415], ["H", 0.5, 0.8333, 0.3415], ["H", 0.5, 0.3333, 0.3415], ["H", 0.6667, 0.6667, 0.3415], ["H", 0.8333, 0.0, 0.3415], ["H", 0.6667, 0.1667, 0.3415], ["H", 0.8333, 0.5, 0.3415], ["H", 0.0, 0.8333, 0.3415], ["H", 0.0, 0.3333, 0.3415], ["Si", 0.997, 0.4985, 0.999], ["Si", 0.1666, 0.8322, 0.9991], ["Si", 0.9989, 0.9971, 0.998], ["Si", 0.1647, 0.3329, 0.0003], ["Si", 0.3303, 0.6627, 0.9988], ["Si", 0.3328, 0.1642, 0.0093], ["Si", 0.494, 0.4943, 0.9989], ["Si", 0.6643, 0.8317, 0.9978], ["Si", 0.5009, 0.0022, 0.0006], ["Si", 0.6661, 0.3303, 1.0], ["Si", 0.8273, 0.6635, 0.9993], ["Si", 0.8293, 0.165, 0.9994], ["C", 0.165, 0.6649, 0.013], ["C", 0.3314, 0.9971, 0.0148], ["C", 0.1647, 0.165, 0.0136], ["C", 0.3312, 0.4978, 0.0137], ["C", 0.4979, 0.8316, 0.0126], ["C", 0.5, 0.3321, 0.0142], ["C", 0.6612, 0.6635, 0.0128], ["C", 0.8325, 0.9983, 0.0124], ["C", 0.6661, 0.1661, 0.0146], ["C", 0.8314, 0.4988, 0.0134], ["C", 0.9983, 0.8314, 0.0126], ["C", 0.9978, 0.3319, 0.0133], ["Si", 0.1658, 0.6659, 0.0543], ["Si", 0.3328, 0.9985, 0.0562], ["Si", 0.1654, 0.1662, 0.0558], ["Si", 0.3332, 0.5006, 0.0547], ["Si", 0.5001, 0.8327, 0.0542], ["Si", 0.501, 0.334, 0.0559], ["Si", 0.6653, 0.6665, 0.0542], ["Si", 0.8326, 0.9989, 0.054], ["Si", 0.6674, 0.1666, 0.0551], ["Si", 0.8336, 0.4998, 0.0545], ["Si", 0.999, 0.8323, 0.0542], ["Si", 0.9995, 0.3337, 0.0545], ["C", 0.1667, 0.5, 0.0686], ["C", 0.3333, 0.8333, 0.0686], ["C", 0.1667, 1.0, 0.0686], ["C", 0.3333, 0.3333, 0.0686], ["C", 0.5, 0.6667, 0.0686], ["C", 0.5, 0.1667, 0.0686], ["C", 0.6667, 0.5, 0.0686], ["C", 0.8333, 0.8333, 0.0686], ["C", 0.6667, 1.0, 0.0686], ["C", 0.8333, 0.3333, 0.0686], ["C", 0.0, 0.6667, 0.0686], ["C", 0.0, 0.1667, 0.0686], ["Si", 0.1667, 0.5, 0.11], ["Si", 0.3333, 0.8333, 0.11], ["Si", 0.1667, 1.0, 0.11], ["Si", 0.3333, 0.3333, 0.11], ["Si", 0.5, 0.6667, 0.11], ["Si", 0.5, 0.1667, 0.11], ["Si", 0.6667, 0.5, 0.11], ["Si", 0.8333, 0.8333, 0.11], ["Si", 0.6667, 1.0, 0.11], ["Si", 0.8333, 0.3333, 0.11], ["Si", 0.0, 0.6667, 0.11], ["Si", 0.0, 0.1667, 0.11], ["C", 0.1667, 0.6667, 0.1238], ["C", 0.3333, 0.0, 0.1238], ["C", 0.1667, 0.1667, 0.1238], ["C", 0.3333, 0.5, 0.1238], ["C", 0.5, 0.8333, 0.1238], ["C", 0.5, 0.3333, 0.1238], ["C", 0.6667, 0.6667, 0.1238], ["C", 0.8333, 0.0, 0.1238], ["C", 0.6667, 0.1667, 0.1238], ["C", 0.8333, 0.5, 0.1238], ["C", 0.0, 0.8333, 0.1238], ["C", 0.0, 0.3333, 0.1238], ["Si", 0.1667, 0.6667, 0.165], ["Si", 0.3333, 0.0, 0.165], ["Si", 0.1667, 0.1667, 0.165], ["Si", 0.3333, 0.5, 0.165], ["Si", 0.5, 0.8333, 0.165], ["Si", 0.5, 0.3333, 0.165], ["Si", 0.6667, 0.6667, 0.165], ["Si", 0.8333, 0.0, 0.165], ["Si", 0.6667, 0.1667, 0.165], ["Si", 0.8333, 0.5, 0.165], ["Si", 0.0, 0.8333, 0.165], ["Si", 0.0, 0.3333, 0.165], ["C", 1.0, 0.5, 0.1787], ["C", 0.1667, 0.8333, 0.1787], ["C", 0.0, 0.0, 0.1787], ["C", 0.1667, 0.3333, 0.1787], ["C", 0.3333, 0.6667, 0.1787], ["C", 0.3333, 0.1667, 0.1787], ["C", 0.5, 0.5, 0.1787], ["C", 0.6667, 0.8333, 0.1787], ["C", 0.5, 1.0, 0.1787], ["C", 0.6667, 0.3333, 0.1787], ["C", 0.8333, 0.6667, 0.1787], ["C", 0.8333, 0.1667, 0.1787], ["Si", 1.0, 0.5, 0.22], ["Si", 0.1667, 0.8333, 0.22], ["Si", 0.0, 0.0, 0.22], ["Si", 0.1667, 0.3333, 0.22], ["Si", 0.3333, 0.6667, 0.22], ["Si", 0.3333, 0.1667, 0.22], ["Si", 0.5, 0.5, 0.22], ["Si", 0.6667, 0.8333, 0.22], ["Si", 0.5, 1.0, 0.22], ["Si", 0.6667, 0.3333, 0.22], ["Si", 0.8333, 0.6667, 0.22], ["Si", 0.8333, 0.1667, 0.22], ["C", 0.1667, 0.6667, 0.2338], ["C", 0.3333, 0.0, 0.2338], ["C", 0.1667, 0.1667, 0.2338], ["C", 0.3333, 0.5, 0.2338], ["C", 0.5, 0.8333, 0.2338], ["C", 0.5, 0.3333, 0.2338], ["C", 0.6667, 0.6667, 0.2338], ["C", 0.8333, 0.0, 0.2338], ["C", 0.6667, 0.1667, 0.2338], ["C", 0.8333, 0.5, 0.2338], ["C", 0.0, 0.8333, 0.2338], ["C", 0.0, 0.3333, 0.2338], ["H", 0.1667, 0.6667, 0.2572], ["H", 0.3333, 0.0, 0.2572], ["H", 0.1667, 0.1667, 0.2572], ["H", 0.3333, 0.5, 0.2572], ["H", 0.5, 0.8333, 0.2572], ["H", 0.5, 0.3333, 0.2572], ["H", 0.6667, 0.6667, 0.2572], ["H", 0.8333, 0.0, 0.2572], ["H", 0.6667, 0.1667, 0.2572], ["H", 0.8333, 0.5, 0.2572], ["H", 0.0, 0.8333, 0.2572], ["H", 0.0, 0.3333, 0.2572], ["O", 0.9047, 0.0778, 0.717], ["La", 0.674, 0.2846, 0.7962], ["La", 0.4881, 0.1043, 0.8678], ["O", 0.2981, 0.4392, 0.9108], ["O", 0.2873, 0.0616, 0.7084], ["O", 0.6819, 0.8481, 0.6354], ["La", 0.9102, 0.8683, 0.7378], ["O", 0.8432, 0.7955, 0.7832], ["O", 0.3777, 0.3969, 0.8101], ["Zr", 0.7731, 0.2997, 0.9322], ["O", 0.519, 0.7174, 0.8149], ["O", 0.1711, 0.8094, 0.6343], ["O", 0.6697, 0.3294, 0.6359], ["O", 0.9529, 0.4706, 0.7715], ["La", 0.2818, 0.171, 0.7903], ["O", 0.5154, 0.3205, 0.7591], ["O", 0.4382, 0.0923, 0.8127], ["Zr", 0.2624, 0.8712, 0.7299], ["Zr", 0.6065, 0.7942, 0.8585], ["O", 0.5935, 0.7999, 0.7482], ["La", 0.1438, 0.9535, 0.6659], ["O", 0.6308, 0.1265, 0.9102], ["La", 0.2014, 0.6974, 0.8623], ["O", 0.5916, 0.8191, 0.9029], ["O", 0.767, 0.6223, 0.7253], ["O", 0.9632, 0.3124, 0.9165], ["O", 0.6991, 0.2881, 0.8451], ["O", 0.1201, 0.1804, 0.6799], ["La", 0.4547, 0.8836, 0.7972], ["Zr", 0.8946, 0.041, 0.6689], ["O", 0.4621, 0.3719, 0.6926], ["O", 0.798, 0.48, 0.9105], ["O", 0.8413, 0.6672, 0.6348], ["O", 0.8651, 0.8046, 0.9066], ["O", 0.3764, 0.8155, 0.6945], ["O", 0.1841, 0.8437, 0.9638], ["O", 0.8115, 0.9474, 0.8508], ["O", 0.3229, 0.6498, 0.963], ["O", 0.4898, 0.4944, 0.6352], ["O", 0.2409, 0.9096, 0.8861], ["La", 0.984, 0.692, 0.7984], ["La", 0.2911, 0.2323, 0.9325], ["O", 0.0999, 0.1265, 0.9021], ["La", 0.0393, 0.9389, 0.8694], ["O", 0.3507, 0.4932, 0.749], ["La", 0.4228, 0.86, 0.9304], ["La", 0.1539, 0.5968, 0.6644], ["O", 0.8954, 0.8678, 0.6834], ["O", 0.5734, 0.7396, 0.6893], ["O", 0.6824, 0.2837, 0.7036], ["Zr", 0.4191, 0.6657, 0.7227], ["O", 0.0905, 0.2248, 0.7734], ["La", 0.1161, 0.3016, 0.7232], ["La", 0.6835, 0.0407, 0.7343], ["O", 0.4929, 0.0132, 0.9659], ["La", 0.8668, 0.0326, 0.9272], ["O", 0.7042, 0.0557, 0.6793], ["La", 0.6242, 0.637, 0.9278], ["La", 0.0003, 0.7089, 0.9312], ["O", 0.5075, 0.0059, 0.6346], ["La", 0.5928, 0.5935, 0.7824], ["Zr", 0.7859, 0.2777, 0.6622], ["La", 0.9336, 0.1435, 0.8171], ["O", 0.3644, 0.6919, 0.6344], ["O", 0.9987, 0.0088, 0.6334], ["O", 0.422, 0.2676, 0.8874], ["O", 0.0872, 0.7332, 0.7026], ["O", 0.1371, 0.1153, 0.8317], ["O", 0.4604, 0.8692, 0.8533], ["O", 0.0157, 0.0132, 0.9627], ["La", 0.299, 0.3602, 0.8607], ["O", 0.961, 0.462, 0.6341], ["O", 0.9843, 0.696, 0.8506], ["Zr", 0.1502, 0.4658, 0.9341], ["O", 0.2791, 0.4935, 0.6905], ["O", 0.4807, 0.4681, 0.9638], ["O", 0.9611, 0.3814, 0.6911], ["O", 0.7251, 0.094, 0.7854], ["O", 0.3164, 0.1775, 0.636], ["Zr", 0.4857, 0.2358, 0.7197], ["O", 0.66, 0.3259, 0.9648], ["O", 0.1806, 0.6434, 0.912], ["O", 0.8195, 0.1677, 0.9639], ["O", 0.8496, 0.1672, 0.6341], ["O", 0.5712, 0.5933, 0.8685], ["O", 0.1306, 0.883, 0.76], ["O", 0.2143, 0.7077, 0.811], ["O", 0.177, 0.3685, 0.633], ["O", 0.1071, 0.3835, 0.8345], ["La", 0.6894, 0.6212, 0.6722], ["O", 0.8179, 0.6617, 0.9639], ["Zr", 0.5244, 0.8621, 0.6607], ["Zr", 0.3139, 0.3471, 0.6608], ["La", 0.2092, 0.4952, 0.7915], ["O", 0.995, 0.4957, 0.9628], ["O", 0.7375, 0.5212, 0.8088], ["O", 0.6632, 0.8321, 0.9618], ["La", 0.7386, 0.5074, 0.8626], ["La", 0.8956, 0.5102, 0.7262], ["O", 0.2965, 0.7204, 0.7506], ["O", 0.4673, 0.0402, 0.7441], ["O", 0.165, 0.3268, 0.9646]]}, "definitions": "The barrier for holes is the channel's valence edge less the insulator's, and that for electrons is the insulator's conduction edge less the channel's. By our own rule, the glass's valence edge passes over one filled level for every 20 anions, which in oxides usually puts it 0.2 to 0.7 eV under the highest, and with nitrogen can put it further. Its conduction edge passes over up to as many empty levels that are spread over fewer than ten atoms.", "notes_on_the_results": {"caveats": ["Half or more of this design's stacks partly crystallised, so its mean barriers aren't those of a wholly amorphous insulator."]}, "run_times": ["r²SCAN and HSE06 on the channel's crystal (8 atoms): 8 s on 16 vCPUs (Intel Xeon).", "melt, quench and vibrations of the glass with PET-MAD, 6 runs (98 atoms): 1,840 to 1,894 s each on 4 vCPUs (AMD EPYC).", "r²SCAN relaxation of the glass in the DFT code, 6 runs (98 atoms): 285 to 915 s each on 16 vCPUs (AMD EPYC, Intel Xeon).", "levels of the glass in the DFT code, once with HSE06 and twice with dielectric-dependent PBE0, 6 runs (98 atoms): 290 to 583 s each on 16 vCPUs (AMD EPYC).", "melt and quench of the insulator on the channel with PET-MAD, 10 runs (270 atoms): 706 to 1,372 s each on 16 vCPUs (AMD EPYC, Intel Xeon).", "r²SCAN relaxation of the stack in the DFT code, 10 runs (366 atoms): 257 to 674 s each on 16 vCPUs (Intel Xeon)."]}